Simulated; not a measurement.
{"series": "Ions by the loss of X from Cu(NH2)X, in the gas", "what_changes": "the ligand X", "about": "These values are gathered from the members' own records, and the series may have further members that aren't given here. A pair of members is compared in the methods that have both. The methods disagree on it if two put it in opposite orders, each by more than any stated margin, and it's otherwise too close to tell if one is within that margin. Signs are counted likewise. A percentage is null where the mean size is within the margin. Agreement between methods doesn't show that they're right.", "quantities": [{"quantity": "the threshold at 0 K of dissociative attachment, with the electron on what is lost, in eV", "methods_and_checks": ["A threshold is the least energy that an electron has to bring for the parts at rest, with no barrier or resonance calculated, and a negative one means that the step gives out energy. Single points in PySCF, in a triple-zeta basis with diffuse functions (quadruple zeta for CCSD(T)), on ωB97X-D3(BJ) structures, with a shared spin–orbit shift and, unless the value is vertical, zero-point energy. A member may never have been made. Each ion has the lowest form that any start reached. Other isomers weren't searched for, and may lie lower. Thresholds of attachment aren't checked against measurements."], "members": [{"member": "e⁻ + CuF(NH2) → Cu(NH2) + F⁻ (X = F)", "note": "The double hybrid lies 0.83 eV outside the other functionals' range for this value. Either side may be wrong, as where one determinant describes a species badly.", "ωB97M-V": 0.89, "PBE0-D3(BJ)": 1.06, "r²SCAN-D4": 1.42, "B2GP-PLYP-D3(BJ)": 0.06, "CCSD(T)": 0.82}, {"member": "e⁻ + CuCl(NH2) → Cu(NH2) + Cl⁻ (X = Cl)", "note": "The double hybrid lies 0.81 eV outside the other functionals' range for this value. Either side may be wrong, as where one determinant describes a species badly.", "ωB97M-V": -0.09, "PBE0-D3(BJ)": 0.13, "r²SCAN-D4": 0.43, "B2GP-PLYP-D3(BJ)": -0.9, "CCSD(T)": -0.13}, {"member": "e⁻ + Cu(NH2)2 → Cu(NH2) + NH2⁻ (X = NH2, amido)", "note": "The double hybrid lies 0.73 eV outside the other functionals' range for this value. Either side may be wrong, as where one determinant describes a species badly.", "ωB97M-V": 1.98, "PBE0-D3(BJ)": 2.26, "r²SCAN-D4": 2.59, "B2GP-PLYP-D3(BJ)": 1.26, "CCSD(T)": 1.92}, {"member": "e⁻ + Cu(NH2)(acac) → Cu(NH2) + acac⁻ (X = acac, acetylacetonato)", "note": "The double hybrid lies 0.63 eV outside the other functionals' range for this value. Either side may be wrong, as where one determinant describes a species badly.", "ωB97M-V": 0.47, "PBE0-D3(BJ)": 0.63, "r²SCAN-D4": 0.93, "B2GP-PLYP-D3(BJ)": -0.16}], "agreement": {"margin": 0.05, "all methods": {"on_each_member's_sign": {"agree": 2, "disagree": 2}, "on_each_pair's_order": {"agree": 6, "disagree": 0}}, "PBE0-D3(BJ) against ωB97M-V": {"on_each_member's_sign": {"agree": 3, "disagree": 1}, "on_each_pair's_order": {"agree": 6, "disagree": 0}, "mean_difference": 0.207, "mean_absolute_difference_as_percent_of_the_mean_size": 24.2, "mean_absolute_difference_in_changes_between_members_as_percent_of_their_mean_size": 6.2}, "r²SCAN-D4 against ωB97M-V": {"on_each_member's_sign": {"agree": 3, "disagree": 1}, "on_each_pair's_order": {"agree": 6, "disagree": 0}, "mean_difference": 0.53, "mean_absolute_difference_as_percent_of_the_mean_size": 61.8, "mean_absolute_difference_in_changes_between_members_as_percent_of_their_mean_size": 6.9}, "B2GP-PLYP-D3(BJ) against ωB97M-V": {"on_each_member's_sign": {"agree": 3, "disagree": 1}, "on_each_pair's_order": {"agree": 6, "disagree": 0}, "mean_difference": -0.748, "mean_absolute_difference_as_percent_of_the_mean_size": 87.2, "mean_absolute_difference_in_changes_between_members_as_percent_of_their_mean_size": 10.4}, "CCSD(T) against ωB97M-V": {"on_each_member's_sign": {"agree": 3, "disagree": 0}, "on_each_pair's_order": {"agree": 3, "disagree": 0}, "mean_difference": -0.0567, "mean_absolute_difference_as_percent_of_the_mean_size": 5.7, "mean_absolute_difference_in_changes_between_members_as_percent_of_their_mean_size": 1.4}}}, {"quantity": "the threshold at 0 K of dissociative ionisation, in eV", "methods_and_checks": ["A threshold is the least energy that an electron has to bring for the parts at rest, with no barrier or resonance calculated, and a negative one means that the step gives out energy. Single points in PySCF, in a triple-zeta basis with diffuse functions (quadruple zeta for CCSD(T)), on ωB97X-D3(BJ) structures, with a shared spin–orbit shift and, unless the value is vertical, zero-point energy. A member may never have been made. Each ion has the lowest form that any start reached. Other isomers weren't searched for, and may lie lower. The check that follows covers only the members that are marked as within it. On 16 measured thresholds of dissociative ionisation (of halomethanes, three hydrides and three carbonyls), ωB97M-V is off by a mean of 0.25 eV (2.1%), which passes the limit of 3% that was set beforehand, as do its trends."], "members": [{"member": "e⁻ + CuF(NH2) → Cu(NH2)⁺ + F + 2 e⁻ (X = F)", "note": "The double hybrid lies 0.73 eV outside the other functionals' range for this value. Either side may be wrong, as where one determinant describes a species badly.", "ωB97M-V": 12.1, "PBE0-D3(BJ)": 12.13, "r²SCAN-D4": 12.63, "B2GP-PLYP-D3(BJ)": 11.37, "CCSD(T)": 12.11}, {"member": "e⁻ + CuCl(NH2) → Cu(NH2)⁺ + Cl + 2 e⁻ (X = Cl)", "note": "The double hybrid lies 0.81 eV outside the other functionals' range for this value. Either side may be wrong, as where one determinant describes a species badly.", "ωB97M-V": 11.37, "PBE0-D3(BJ)": 11.5, "r²SCAN-D4": 11.92, "B2GP-PLYP-D3(BJ)": 10.56, "CCSD(T)": 11.34}, {"member": "e⁻ + Cu(NH2)2 → Cu(NH2)⁺ + NH2 + 2 e⁻ (X = NH2, amido)", "note": "The double hybrid lies 0.67 eV outside the other functionals' range for this value. Either side may be wrong, as where one determinant describes a species badly.", "ωB97M-V": 10.53, "PBE0-D3(BJ)": 10.65, "r²SCAN-D4": 11.03, "B2GP-PLYP-D3(BJ)": 9.86, "CCSD(T)": 10.59}, {"member": "e⁻ + Cu(NH2)(acac) → Cu(NH2)⁺ + acac + 2 e⁻ (X = acac, acetylacetonato)", "ωB97M-V": 11.07, "PBE0-D3(BJ)": 11.17, "r²SCAN-D4": 11.55, "B2GP-PLYP-D3(BJ)": 10.61}], "agreement": {"margin": 0.05, "all methods": {"on_each_member's_sign": {"agree": 4, "disagree": 0}, "on_each_pair's_order": {"agree": 5, "disagree": 0, "too_close_to_tell": 1}}, "PBE0-D3(BJ) against ωB97M-V": {"on_each_member's_sign": {"agree": 4, "disagree": 0}, "on_each_pair's_order": {"agree": 6, "disagree": 0}, "mean_difference": 0.095, "mean_absolute_difference_as_percent_of_the_mean_size": 0.8, "mean_absolute_difference_in_changes_between_members_as_percent_of_their_mean_size": 6.4}, "r²SCAN-D4 against ωB97M-V": {"on_each_member's_sign": {"agree": 4, "disagree": 0}, "on_each_pair's_order": {"agree": 6, "disagree": 0}, "mean_difference": 0.515, "mean_absolute_difference_as_percent_of_the_mean_size": 4.6, "mean_absolute_difference_in_changes_between_members_as_percent_of_their_mean_size": 4.8}, "B2GP-PLYP-D3(BJ) against ωB97M-V": {"on_each_member's_sign": {"agree": 4, "disagree": 0}, "on_each_pair's_order": {"agree": 5, "disagree": 0, "too_close_to_tell": 1}, "mean_difference": -0.667, "mean_absolute_difference_as_percent_of_the_mean_size": 5.9, "mean_absolute_difference_in_changes_between_members_as_percent_of_their_mean_size": 22.2}, "CCSD(T) against ωB97M-V": {"on_each_member's_sign": {"agree": 3, "disagree": 0}, "on_each_pair's_order": {"agree": 3, "disagree": 0}, "mean_difference": 0.0133, "mean_absolute_difference_as_percent_of_the_mean_size": 0.3, "mean_absolute_difference_in_changes_between_members_as_percent_of_their_mean_size": 5.7}}}, {"quantity": "the threshold at 0 K of dissociative attachment, with the electron on what remains, in eV", "methods_and_checks": ["A threshold is the least energy that an electron has to bring for the parts at rest, with no barrier or resonance calculated, and a negative one means that the step gives out energy. Single points in PySCF, in a triple-zeta basis with diffuse functions (quadruple zeta for CCSD(T)), on ωB97X-D3(BJ) structures, with a shared spin–orbit shift and, unless the value is vertical, zero-point energy. A member may never have been made. Each ion has the lowest form that any start reached. Other isomers weren't searched for, and may lie lower. Thresholds of attachment aren't checked against measurements."], "members": [{"member": "e⁻ + CuF(NH2) → Cu(NH2)⁻ + F (X = F)", "note": "The double hybrid lies 0.80 eV outside the other functionals' range for this value. Either side may be wrong, as where one determinant describes a species badly.", "ωB97M-V": 3.6, "PBE0-D3(BJ)": 3.54, "r²SCAN-D4": 3.86, "B2GP-PLYP-D3(BJ)": 2.75, "CCSD(T)": 3.47}, {"member": "e⁻ + CuCl(NH2) → Cu(NH2)⁻ + Cl (X = Cl)", "note": "The double hybrid lies 0.93 eV outside the other functionals' range for this value. Either side may be wrong, as where one determinant describes a species badly.", "ωB97M-V": 2.87, "PBE0-D3(BJ)": 2.92, "r²SCAN-D4": 3.15, "B2GP-PLYP-D3(BJ)": 1.94, "CCSD(T)": 2.7}, {"member": "e⁻ + Cu(NH2)2 → Cu(NH2)⁻ + NH2 (X = NH2, amido)", "note": "The double hybrid lies 0.79 eV outside the other functionals' range for this value. Either side may be wrong, as where one determinant describes a species badly.", "ωB97M-V": 2.03, "PBE0-D3(BJ)": 2.06, "r²SCAN-D4": 2.27, "B2GP-PLYP-D3(BJ)": 1.24, "CCSD(T)": 1.95}, {"member": "e⁻ + Cu(NH2)(acac) → Cu(NH2)⁻ + acac (X = acac, acetylacetonato)", "ωB97M-V": 2.56, "PBE0-D3(BJ)": 2.58, "r²SCAN-D4": 2.79, "B2GP-PLYP-D3(BJ)": 1.99}], "agreement": {"margin": 0.05, "all methods": {"on_each_member's_sign": {"agree": 4, "disagree": 0}, "on_each_pair's_order": {"agree": 5, "disagree": 0, "too_close_to_tell": 1}}, "PBE0-D3(BJ) against ωB97M-V": {"on_each_member's_sign": {"agree": 4, "disagree": 0}, "on_each_pair's_order": {"agree": 6, "disagree": 0}, "mean_difference": 0.01, "mean_absolute_difference_as_percent_of_the_mean_size": 1.4, "mean_absolute_difference_in_changes_between_members_as_percent_of_their_mean_size": 6.8}, "r²SCAN-D4 against ωB97M-V": {"on_each_member's_sign": {"agree": 4, "disagree": 0}, "on_each_pair's_order": {"agree": 6, "disagree": 0}, "mean_difference": 0.252, "mean_absolute_difference_as_percent_of_the_mean_size": 9.1, "mean_absolute_difference_in_changes_between_members_as_percent_of_their_mean_size": 3.4}, "B2GP-PLYP-D3(BJ) against ωB97M-V": {"on_each_member's_sign": {"agree": 4, "disagree": 0}, "on_each_pair's_order": {"agree": 5, "disagree": 0, "too_close_to_tell": 1}, "mean_difference": -0.785, "mean_absolute_difference_as_percent_of_the_mean_size": 28.4, "mean_absolute_difference_in_changes_between_members_as_percent_of_their_mean_size": 22.7}, "CCSD(T) against ωB97M-V": {"on_each_member's_sign": {"agree": 3, "disagree": 0}, "on_each_pair's_order": {"agree": 3, "disagree": 0}, "mean_difference": -0.127, "mean_absolute_difference_as_percent_of_the_mean_size": 4.5, "mean_absolute_difference_in_changes_between_members_as_percent_of_their_mean_size": 5.7}}}]}